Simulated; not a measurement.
{"formula": "Ti6RhIr", "space_group": "Cmmm", "property": "a calculation that gave no result", "of": {"calculation": "magnetocrystalline anisotropy", "settings": {"functional": "r2SCAN", "self-consistent": false}}, "method": {"name": "magnetocrystalline anisotropy, for the crystal as relaxed in r²SCAN", "program": "dft"}, "notes": ["The remaining notes are on the crystal's structure and ground state.", "r²SCAN can give a metal moments that are too large, or that the real one lacks, and can choose the wrong order."], "structure": {"cell": {"a": 6.234, "b": 9.043, "c": 4.448}, "sites": [["Ti", "4e", 0.25, 0.25, 0], ["Ti", "4h", 0.2504, 0, 0.5], ["Ti", "4j", 0, 0.2514, 0.5], ["Rh", "2a", 0, 0, 0], ["Ir", "2b", 0.5, 0, 0]], "relaxed_in": "r²SCAN", "starting_structure": "a calculated one from the Alexandria database"}, "ground_state": {"method": "r²SCAN", "program": "dft", "energy_above_hull_meV_per_atom": 49, "magnetic_order": "antiferromagnetic"}, "notes_on_the_results": {"notes": ["The anisotropy is not settled, since the spins' response to spin–orbit coupling could not be solved."]}, "run_times": {"this_calculation": ["r²SCAN single point with force-theorem magnetic anisotropy, stopped by an error (8 atoms, 441 k-points, spin-polarised): 35 s on 16 vCPUs (AMD EPYC)."]}}